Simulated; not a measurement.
{"material": "amorphous Zn₄₀In₂₈Hf₁₈Ge₁₄ oxide", "nominal_atomic_percent": {"Ge": 5.69, "Hf": 7.32, "In": 11.38, "O": 59.35, "Zn": 16.26}, "how_its_cells_were_made": "The learned potential PET-MAD-S 1.6 cooled 6 melts of about 100 atoms (starting temperature 3000 to 3700 K) at 65 to 81 K/ps, with its pressure corrected to DFT's, to 45% of their starting temperature, and then to 300 K in a few ps. VASP, in r²SCAN+rVV10 without spin, then relaxed each glass's atoms and volume at 0 K. Springs kept the hot anions from pairing. So fast a quench leaves more disorder than a real glass has, and the composition may really crystallise or unmix.", "cells": 6, "density": {"method": "The volume that VASP's r²SCAN+rVV10 gave after the learned potential's quench.", "known_error": "It was 4% from the measured density (root mean square) in 45 oxide glasses and dense films.", "g_per_cm3": 6.68}, "thermal_conductivity": {"method": "Calculated by the harmonic theory of Allen and Feldman, in r²SCAN+rVV10 without spin, by our plane-wave PAW DFT code. That relaxed each cell's atoms again at its volume, to 0.003 eV/Å, and found its force constants by perturbation theory, at 500 eV and Γ. They were interpolated to 4×4×4 wavevectors, with the long-ranged forces of the Born charges. A mode's diffusivity sums its couplings to the others by the heat flux, and we gave that sum's delta function a Gaussian's standard deviation of 0.96 to 1 meV, which is four spacings of the lower half of the modes. The modes have Bose–Einstein statistics, and the structure is frozen at every temperature. Anharmonicity, the long free paths of sound waves, any electrons' heat and a film's interfaces are left out.", "known_error": "It usually reads low, and it failed its check on films. For about 55 bulk oxide glasses at room temperature, it gave a median 0.8 of the measured value, and 0.65 to 1.1 for eight in ten. About a quarter of those were measured as diffusivities, which we multiplied by our own heat capacities. For 19 oxide and nitride films the median was 0.8 too, but that range was 0.5 to 1.6, and it predicted the changes between one laboratory's films no better than assuming none. In–Zn and In–Ga–Zn oxides read 0.45 to 0.75, and no oxide of Hf or Zr could be checked. Other temperatures are nearly unchecked, and the cold values can be much lower still, as Si₃N₄'s was at 100 K.", "numerical_tests": "In tests on three to fourteen oxide cells each, other k-points, a higher cutoff or HSE06 moved the value at 300 K by under 2%. Twice the atoms moved Al₂O₃'s by 2%, and SiO₂'s by −1 ± 8%. VASP's force constants, with our own sum, agreed within 3% in two cells.", "at_300_k_w_per_m_k": 0.745, "its_standard_error_over_the_cells": 0.01, "by_cell_at_300_k_w_per_m_k": {"1": 0.79, "2": 0.73, "3": 0.702, "4": 0.764, "5": 0.771, "6": 0.71}, "thermal_diffusivity_at_300_k_mm2_per_s": 0.289, "by_temperature_w_per_m_k": {"100 K": 0.42, "150 K": 0.55, "200 K": 0.639, "250 K": 0.701, "300 K": 0.745, "400 K": 0.797, "500 K": 0.826, "600 K": 0.843}}, "minimum_thermal_conductivity": {"method": "Cahill and Pohl's formula, for comparison, with the speeds of sound from Voigt's averages of VASP's r²SCAN+rVV10 elastic constants. For those a learned potential proposed how the ions follow a strain.", "known_error": "For about 75 oxides and nitrides, the value at 300 K was a median 1.0 times the measured one, and 0.7 to 1.6 for eight in ten. Such cells' Young's moduli average about a fifth under the measured ones, so the speeds are probably a tenth low.", "longitudinal_and_transverse_speeds_km_per_s": [4.7, 2.4], "at_300_k_w_per_m_k": 0.89, "at_high_temperature_w_per_m_k": 0.98}, "thermodynamics": {"method": "Our harmonic sums over the same r²SCAN+rVV10 modes of our DFT code, at constant volume.", "known_error": "They weren't checked against measurements. They leave out anharmonicity, expansion, the glass transition and the configurational entropy.", "heat_capacity_j_per_g_k": {"100 K": 0.177, "150 K": 0.253, "200 K": 0.311, "250 K": 0.354, "300 K": 0.385, "400 K": 0.424, "500 K": 0.447, "600 K": 0.46}, "vibrational_entropy_at_300_k_j_per_k_and_mole_of_atoms": 22.0, "zero_point_energy_mev_per_atom": 63.6}, "vibrations": {"method": "Our sums over the same harmonic r²SCAN+rVV10 modes and Allen–Feldman diffusivities of our DFT code, with the cells pooled. A participation ratio is 1 where all atoms share a mode's energy equally.", "known_error": "They weren't checked against measurements. In four cells of various glasses, VASP's wavenumbers agreed within about 5 cm⁻¹ (root mean square). So small a cell describes the lowest band poorly, and overstates a localised mode's participation ratio.", "columns": ["per cent of the modes", "their mean diffusivity in mm²/s", "per cent of the conductivity at 300 K", "their mean participation ratio at Γ", "per cent of the infrared intensity at Γ, by the Born charges of every cell"], "by_wavenumber_per_cm": {"0 to 50": [2.2, 0.71, 6.8, 0.18, 0.2], "50 to 100": [9.8, 0.415, 17.9, 0.29, 1.1], "100 to 150": [12.1, 0.355, 18.5, 0.32, 2.3], "150 to 200": [9.8, 0.337, 13.8, 0.38, 4.4], "200 to 250": [8.9, 0.258, 9.3, 0.39, 5.8], "250 to 300": [6.9, 0.204, 5.4, 0.35, 6.7], "300 to 350": [6.4, 0.202, 4.7, 0.3, 10.0], "350 to 400": [5.9, 0.223, 4.5, 0.27, 13.8], "400 to 450": [6.3, 0.24, 4.8, 0.26, 14.0], "450 to 500": [6.2, 0.239, 4.4, 0.25, 11.3], "500 to 550": [5.8, 0.23, 3.6, 0.23, 7.9], "550 to 600": [5.1, 0.212, 2.6, 0.21, 5.5], "600 to 650": [4.3, 0.186, 1.8, 0.16, 4.4], "650 to 700": [3.2, 0.148, 0.9, 0.13, 3.2], "700 to 750": [2.8, 0.107, 0.5, 0.09, 4.2], "750 to 800": [2.5, 0.098, 0.4, 0.08, 2.9], "800 to 850": [1.5, 0.039, 0.1, 0.04, 1.7], "850 to 900": [0.3, 0.028, 0.0, 0.02, 0.5], "900 to 950": [0.1, 0.018, 0.0, 0.01, 0.1]}}, "dielectric_response": {"method": "Perturbation theory in r²SCAN+rVV10 by our DFT code, on a shifted 2×2×2 mesh, with the ions' part from the harmonic modes at Γ. One soft mode can dominate that part in a cell, so these are medians over every cell.", "known_error": "These weren't themselves checked against measurements. In 356 oxide cells both constants were a median 2% above those of a method in VASP, whose static constant erred by about 25% against measured oxides. That one was 1.6 to 1.8 times too high for five of nine films with much La or Zr, and only 0.4 to 0.6 of the four highest measured constants, those of Nb₂O₅, SrTa₂O₆, LaLuO₃ and a bismuth borate.", "electronic_dielectric_constant": 4.07, "static_dielectric_constant": 15.2, "mean_born_charges_e": {"Ge": 3.43, "Hf": 4.82, "In": 3.27, "O": -2.14, "Zn": 2.17}}, "run_times": ["r²SCAN+rVV10 relaxation, perturbation theory with a field and Allen–Feldman sums in our DFT code, 6 runs (96 to 103 atoms): 635 to 840 s each on 16 vCPUs (AMD EPYC)."]}